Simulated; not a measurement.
{"formula": "RbNdP4O12", "space_group": "C2/c", "property": "orbital make-up of the electronic states", "method": {"name": "r²SCAN, with Löwdin's projections of the states", "program": "our DFT code", "known_error": "In our tests on 61 crystals, our DFT code and VASP agreed within 0.05 eV on a centre and 1 point on a share nine times in ten, but another choice of orbitals often changes a share by 10 to 60% of itself, and typically moves a centre by 0.1 eV, or by 0.3 for an early metal's d and 0.7 for a metal's p."}, "notes": ["Our DFT code projects the states on free atoms' orbitals, made orthogonal by Löwdin's method, and our own script averages over energy, so counts and shares are approximate.", "A shell's centre is the mean energy of the middle 80% of its filled states, over all its element's atoms, and its marks are the means around their 10% and 90% points. Its count includes its share of the bonds, so a formally empty shell has one too.", "Energies are from the valence-band top, and states are counted down to −12 eV, or −17 for Rb 4p. A shell may have gaps between its marks, so its centre is a mean and needn't be a level. Weight in a distant band can pull a mark far out, and the centre too.", "The shares of the highest filled and the lowest empty state are means over any states that are degenerate with them. Those within 0.3 eV can differ, since a flatter band nearby can outweigh that state.", "The d shell of Nd is wide enough to take in part of the neighbours' states, so its weight in the filled states can be too high.", "These states are calculated without spin–orbit coupling, which would split Rb 4p.", "The remaining notes are on the crystal's structure and ground state.", "Nd is calculated as trivalent, with its 4f electrons held in the core, so their moment and levels are left out. Its PAW file is pslibrary's, regenerated with an added f projector that was set by agreement with VASP.", "The gap in r²SCAN is usually too narrow, but the 4f levels that are left out, above all Pr's and Tb's, can really lie inside a wide gap, and make the real one narrower still."], "caution": "Some of these results are doubtful; see the notes after them.", "structure": {"cell": {"a": 7.905, "b": 12.802, "c": 10.685, "beta": 110.98}, "sites": [["Rb", "4e", 0, 0.1868, 0.25], ["Nd", "4e", 0, 0.8783, 0.25], ["P", "8f", 0.0388, 0.3339, 0.9922], ["P", "8f", 0.2167, 0.477, 0.441], ["O", "8f", 0.0624, 0.2528, 0.6064], ["O", "8f", 0.0674, 0.4316, 0.9098], ["O", "8f", 0.0977, 0.3753, 0.4376], ["O", "8f", 0.1488, 0.0089, 0.4208], ["O", "8f", 0.2066, 0.3037, 0.1049], ["O", "8f", 0.2234, 0.0318, 0.6749]], "relaxed_in": "r²SCAN", "starting_structure": "a measured one from the Crystallography Open Database"}, "values": {"filled_shells": {"Rb 4p": {"electrons_per_atom": 6.0, "centre_eV": -8.19, "lower_mark_eV": -8.4, "upper_mark_eV": -7.9}, "Nd 5d": {"electrons_per_atom": 1.1, "centre_eV": -3.53, "lower_mark_eV": -5.8, "upper_mark_eV": -1.0}, "P 3p": {"electrons_per_atom": 1.1, "centre_eV": -5.66, "lower_mark_eV": -10.0, "upper_mark_eV": -1.8}, "O 2p": {"electrons_per_atom": 5.0, "centre_eV": -2.77, "lower_mark_eV": -7.0, "upper_mark_eV": -0.6}}, "shares_within_0.3_eV_of_the_valence_band_top_percent": {"O 2p": 97, "P 3p": 1, "the rest": 2}, "shares_within_0.3_eV_of_the_conduction_band_bottom_percent": {"Nd 5d": 5, "O 2p": 4, "P 3p": 1, "the rest": 90}, "shares_of_the_highest_filled_state_percent": {"O 2p": 97, "P 3p": 1, "the rest": 2}, "shares_of_the_lowest_empty_state_percent": {"O 2p": 3, "Nd 5d": 1, "the rest": 96}}, "ground_state": {"method": "r²SCAN", "program": "our DFT code", "energy_above_hull_meV_per_atom": 0, "magnetic_order_without_4f_moments": "none"}, "notes_on_the_results": {"notes": ["What a shell has below the lowest energy that is counted, as in the 2s bands of N, O and F, is left out, so its count can be short. That limit may run through a band here, so the marks and centres of P 3p may depend on it.", "The highest energy at which Rb 4p holds most of the states is −8.10 eV, with no empty range between that and the next filled states.", "The rest of the states lies in shells that aren't named, such as most elements' outer s, or in no orbital, as between the atoms. At the conduction-band bottom it is so large that the named shells are a poor description. Most metals' empty p shells aren't projected on, so their neighbours' counts and shares take in part of that weight."]}, "run_times": {"this_property": ["Our DFT code, r²SCAN single point with density of states (36 atoms, 48 k-points, 486-point k-mesh for the density of states): 90 s on 16 vCPUs (AMD EPYC)."]}}